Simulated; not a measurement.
{"formula": "C9H18N4O2", "space_group": "P-1", "property": "electric field gradients and quadrupole couplings", "method": {"name": "r²SCAN+rVV10", "program": "dft", "known_error": "In our tests on 74 crystals, 83 quadrupole couplings of various elements lay typically 10% from the measured ones, and within 25% four times in five, though small ones can be far off."}, "notes": ["The gradients are for atoms at rest. Vzz is the tensor's principal value of largest size. A coupling is the size of eQVzz/h, for the isotope's tabulated quadrupole moment Q (Stone, IAEA, INDC(NDS)-0833, 2021). A site's number counts its element's sites in the structure's order.", "Our tests had no ²H, and no ¹⁴N in a molecule. Where water or a CH₃, NH₃ or NH₄ group turns, a measured coupling is an average, and can be far smaller.", "The remaining notes are on the crystal's structure and ground state.", "In a crystal of molecules, the gap in r²SCAN+rVV10 was typically 35 to 45% narrower than by G₀W₀ in our tests."], "values": {"sites": {"C1": {"Vzz_1e21_V_per_m2": -1.13, "asymmetry": 0.57}, "C2": {"Vzz_1e21_V_per_m2": 2.01, "asymmetry": 0.39}, "C3": {"Vzz_1e21_V_per_m2": 3.44, "asymmetry": 0.34}, "C4": {"Vzz_1e21_V_per_m2": 3.37, "asymmetry": 0.3}, "C5": {"Vzz_1e21_V_per_m2": 2.91, "asymmetry": 0.32}, "C6": {"Vzz_1e21_V_per_m2": 2.17, "asymmetry": 0.19}, "C7": {"Vzz_1e21_V_per_m2": 1.98, "asymmetry": 0.35}, "C8": {"Vzz_1e21_V_per_m2": 2.95, "asymmetry": 0.33}, "C9": {"Vzz_1e21_V_per_m2": 1.9, "asymmetry": 0.59}, "H1": {"Vzz_1e21_V_per_m2": 2.77, "asymmetry": 0.03, "isotope": "2H", "quadrupole_coupling_size_MHz": 0.191, "highest_NQR_line_MHz": 0.145}, "H2": {"Vzz_1e21_V_per_m2": 2.66, "asymmetry": 0.05, "isotope": "2H", "quadrupole_coupling_size_MHz": 0.184, "highest_NQR_line_MHz": 0.14}, "H3": {"Vzz_1e21_V_per_m2": 2.61, "asymmetry": 0.05, "isotope": "2H", "quadrupole_coupling_size_MHz": 0.181, "highest_NQR_line_MHz": 0.138}, "H4": {"Vzz_1e21_V_per_m2": 2.54, "asymmetry": 0.24, "isotope": "2H", "quadrupole_coupling_size_MHz": 0.176, "highest_NQR_line_MHz": 0.142}, "H5": {"Vzz_1e21_V_per_m2": 3.36, "asymmetry": 0.11, "isotope": "2H", "quadrupole_coupling_size_MHz": 0.232, "highest_NQR_line_MHz": 0.181}, "H6": {"Vzz_1e21_V_per_m2": 2.71, "asymmetry": 0.05, "isotope": "2H", "quadrupole_coupling_size_MHz": 0.187, "highest_NQR_line_MHz": 0.143}, "H7": {"Vzz_1e21_V_per_m2": 3.13, "asymmetry": 0.19, "isotope": "2H", "quadrupole_coupling_size_MHz": 0.216, "highest_NQR_line_MHz": 0.172}, "H8": {"Vzz_1e21_V_per_m2": 2.76, "asymmetry": 0.05, "isotope": "2H", "quadrupole_coupling_size_MHz": 0.191, "highest_NQR_line_MHz": 0.146}, "H9": {"Vzz_1e21_V_per_m2": 2.57, "asymmetry": 0.04, "isotope": "2H", "quadrupole_coupling_size_MHz": 0.178, "highest_NQR_line_MHz": 0.135}, "H10": {"Vzz_1e21_V_per_m2": 2.65, "asymmetry": 0.07, "isotope": "2H", "quadrupole_coupling_size_MHz": 0.183, "highest_NQR_line_MHz": 0.14}, "H11": {"Vzz_1e21_V_per_m2": 2.73, "asymmetry": 0.07, "isotope": "2H", "quadrupole_coupling_size_MHz": 0.189, "highest_NQR_line_MHz": 0.145}, "H12": {"Vzz_1e21_V_per_m2": 2.63, "asymmetry": 0.06, "isotope": "2H", "quadrupole_coupling_size_MHz": 0.182, "highest_NQR_line_MHz": 0.139}, "H13": {"Vzz_1e21_V_per_m2": 2.75, "asymmetry": 0.05, "isotope": "2H", "quadrupole_coupling_size_MHz": 0.19, "highest_NQR_line_MHz": 0.145}, "H14": {"Vzz_1e21_V_per_m2": 2.65, "asymmetry": 0.06, "isotope": "2H", "quadrupole_coupling_size_MHz": 0.183, "highest_NQR_line_MHz": 0.14}, "H15": {"Vzz_1e21_V_per_m2": 2.6, "asymmetry": 0.04, "isotope": "2H", "quadrupole_coupling_size_MHz": 0.18, "highest_NQR_line_MHz": 0.137}, "H16": {"Vzz_1e21_V_per_m2": 2.68, "asymmetry": 0.06, "isotope": "2H", "quadrupole_coupling_size_MHz": 0.185, "highest_NQR_line_MHz": 0.142}, "H17": {"Vzz_1e21_V_per_m2": 2.69, "asymmetry": 0.04, "isotope": "2H", "quadrupole_coupling_size_MHz": 0.186, "highest_NQR_line_MHz": 0.141}, "H18": {"Vzz_1e21_V_per_m2": 3.48, "asymmetry": 0.17, "isotope": "2H", "quadrupole_coupling_size_MHz": 0.241, "highest_NQR_line_MHz": 0.191}, "O1": {"Vzz_1e21_V_per_m2": -14.7, "asymmetry": 0.32, "isotope": "17O", "quadrupole_coupling_size_MHz": 9.08, "highest_NQR_line_MHz": 2.67}, "O2": {"Vzz_1e21_V_per_m2": -14.5, "asymmetry": 0.32, "isotope": "17O", "quadrupole_coupling_size_MHz": 9.0, "highest_NQR_line_MHz": 2.65}, "N1": {"Vzz_1e21_V_per_m2": -9.2, "asymmetry": 0.23, "Vzz_axis": "at 66° to the line to its nearest atom, an H", "isotope": "14N", "quadrupole_coupling_size_MHz": 4.55, "highest_NQR_line_MHz": 3.68}, "N2": {"Vzz_1e21_V_per_m2": -6.58, "asymmetry": 0.49, "Vzz_axis": "at 90° to the line to its nearest atom, an H", "isotope": "14N", "quadrupole_coupling_size_MHz": 3.25, "highest_NQR_line_MHz": 2.83}, "N3": {"Vzz_1e21_V_per_m2": -7.18, "asymmetry": 0.32, "Vzz_axis": "at 90° to the line to its nearest atom, an H", "isotope": "14N", "quadrupole_coupling_size_MHz": 3.55, "highest_NQR_line_MHz": 2.94}, "N4": {"Vzz_1e21_V_per_m2": -10.7, "asymmetry": 0.21, "Vzz_axis": "at 69° to the line to its nearest atom, an H", "isotope": "14N", "quadrupole_coupling_size_MHz": 5.31, "highest_NQR_line_MHz": 4.26}}}, "structure": {"cell": {"a": 8.474, "b": 8.493, "c": 8.488, "alpha": 70.86, "beta": 83.01, "gamma": 62.19}, "sites": [["C", "2i", 0.0148, 0.3116, 0.1994], ["C", "2i", 0.0927, 0.7323, 0.2929], ["C", "2i", 0.1127, 0.1007, 0.2676], ["C", "2i", 0.1867, 0.6103, 0.8242], ["C", "2i", 0.2196, 0.8095, 0.1988], ["C", "2i", 0.2168, 0.2128, 0.7007], ["C", "2i", 0.3981, 0.0767, 0.7902], ["C", "2i", 0.4536, 0.6453, 0.71], ["C", "2i", 0.4895, 0.8108, 0.6868], ["H", "2i", 0.0382, 0.3687, 0.2874], ["H", "2i", 0.0672, 0.3618, 0.0801], ["H", "2i", 0.0801, 0.7391, 0.4213], ["H", "2i", 0.1082, 0.0889, 0.0304], ["H", "2i", 0.1273, 0.0261, 0.8085], ["H", "2i", 0.1499, 0.5848, 0.2995], ["H", "2i", 0.19, 0.8118, 0.6093], ["H", "2i", 0.1871, 0.3551, 0.6931], ["H", "2i", 0.2185, 0.2083, 0.5723], ["H", "2i", 0.2556, 0.7757, 0.0818], ["H", "2i", 0.3422, 0.7453, 0.2747], ["H", "2i", 0.3672, 0.2333, 0.3345], ["H", "2i", 0.3969, 0.103, 0.9081], ["H", "2i", 0.4168, 0.9214, 0.5741], ["H", "2i", 0.5022, 0.1059, 0.7145], ["H", "2i", 0.5162, 0.5834, 0.6097], ["H", "2i", 0.5114, 0.5385, 0.8291], ["H", "2i", 0.481, 0.2038, 0.0746], ["O", "2i", 0.1574, 0.0192, 0.4173], ["O", "2i", 0.2698, 0.4703, 0.9424], ["N", "2i", 0.0809, 0.1647, 0.7947], ["N", "2i", 0.142, 0.0118, 0.1548], ["N", "2i", 0.2637, 0.7005, 0.7078], ["N", "2i", 0.4305, 0.8836, 0.8276]], "relaxed_in": "r²SCAN+rVV10", "starting_structure": "a measured one from the Crystallography Open Database"}, "ground_state": {"method": "r²SCAN+rVV10", "program": "dft", "energy_above_hull_meV_per_atom": 130, "magnetic_order": "none"}, "notes_on_the_results": {"notes": ["By Löwdin's projections, N1's p orbital along the axis of Vzz holds 1.68 electrons, and the two across it 1.19 each on average; N3's p orbital along the axis of Vzz holds 1.60 electrons, and the two across it 1.24 each on average; N4's p orbital along the axis of Vzz holds 1.74 electrons, and the two across it 1.19 each on average. These counts move charge from anions to cations, so they compare only between sites with like neighbours, and to about 0.03 electron. In our tests such counts followed large changes of a gradient, but not always those of about 10%.", "The remaining notes are on the crystal's structure and ground state.", "Its volume ends 7% smaller than in the measured structure from which it began. The calculation leaves out thermal and zero-point expansion."]}, "run_times": {"this_property": ["r²SCAN+rVV10 single point with electric field gradients (66 atoms, 100 k-points): 17 s on 16 vCPUs (AMD EPYC).", "r²SCAN+rVV10 single point (66 atoms, 100 k-points): 60 s on 16 vCPUs (Intel Xeon).", "Together these used 21 vCPU-minutes."]}}